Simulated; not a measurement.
{"formula": "CsMnAs", "space_group": "P4/nmm", "property": "magnetic ground state among collinear orders", "method": {"name": "r²SCAN+rVV10", "program": "dft", "known_error": "On insulators without a U in our tests, it told rightly whether a magnet has a net moment or is an antiferromagnet in 124 of 135, missed measured ordered moments by 0.4 μB on average, and gave an order to 9 of 22 that really have none. Its competing phases and elements may have used one too. Put on one zero, their energies agreed within 0.13 meV per atom in nine of ten, but about one magnetic run in fifty ended in another state."}, "notes": ["The moments are spins alone, and a site's is that within a sphere whose radius is about 0.4 of its atom's shortest bond.", "Without a U, the gap in r²SCAN+rVV10 of a compound with moments on an open d shell can be several times too narrow."], "caution": "Some of these results are doubtful; see the notes after them.", "structure": {"origin_choice": 2, "cell": {"a": 4.388, "c": 8.78}, "sites": [["Cs", "2c", 0.25, 0.25, 0.3536], ["Mn", "2a", 0.75, 0.25, 0], ["As", "2c", 0.25, 0.25, 0.8412]], "relaxed_in": "r²SCAN+rVV10", "starting_structure": "a calculated one from the Materials Project"}, "values": {"magnetic_order": "antiferromagnetic", "kind_of_order_is_decided_in_this_method": true, "net_moment_μB_per_formula_unit": 0.0, "site_moments_μB": {"Mn": [4.08, -4.08]}, "list_of_orders": [{"order": "the ground state's order (spins opposed in all of the Mn–Mn pairs at 3.21 Å, none at 4.54 Å and all at 8.55 Å)", "energy_meV_per_magnetic_atom": -300}, {"order": "spins opposed in all of the Mn–Mn pairs at 3.21 Å, none at 4.54 Å and none at 8.55 Å", "energy_meV_per_magnetic_atom": -299}, {"order": "spins opposed in half of the Mn–Mn pairs at 3.21 Å, all at 4.54 Å and all at 8.55 Å", "energy_meV_per_magnetic_atom": -223}, {"order": "spins opposed in half of the Mn–Mn pairs at 3.21 Å, all at 4.54 Å and none at 8.55 Å", "energy_meV_per_magnetic_atom": -223}, {"order": "parallel spins", "energy_meV_per_magnetic_atom": 0}]}, "ground_state": {"method": "r²SCAN+rVV10", "program": "dft", "energy_above_hull_meV_per_atom": 0}, "notes_on_the_results": {"notes": ["By their coarse meshes of k-points, the list's energies can be several meV off.", "Spins are opposed in all of the Mn–Mn pairs at 3.10 Å and in none at 4.39 Å.", "This is the lowest state found from eight collinear starts. The list's distances and energies, per Mn, are from rougher runs with fewer k-points, on the structure relaxed from parallel spins. With the two compared states relaxed and with the full k-points, this state lies 340 meV per Mn below parallel spins. The list leaves out further states, from −190 up. In the list, the state at 0 is a metal."]}}